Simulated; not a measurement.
{"formula": "Y3AsP2", "space_group": "I4/mmm", "property": "plasma frequency and Fermi velocity", "method": {"name": "r²SCAN", "program": "The DFT code and BoltzTraP2 26.3.1", "known_error": "In our tests on 28 metals, its plasma frequencies missed the measured ones by 13% in the median and were mostly too high, most of all in the magnets Fe and FeSn, at 1.7 and 2.6 times the measured."}, "notes": ["BoltzTraP2 interpolated the bands from 918 irreducible k-points. The sums over the Fermi surface are at 300 K, without spin–orbit coupling. The plasma frequency is Drude's, unscreened. All electrons are taken to have one mean free path λ, which isn't calculated. Correlations that make electrons heavier are left out."], "structure": {"cell": {"a": 4.053, "c": 17.188}, "sites": [["Y", "2a", 0, 0, 0], ["Y", "4e", 0, 0, 0.3311], ["As", "2b", 0, 0, 0.5], ["P", "4e", 0, 0, 0.1667]], "relaxed_in": "r²SCAN", "starting_structure": "a calculated one from the Alexandria database"}, "values": {"plasma_frequency_eV": 1.64, "rms_fermi_velocity_1e5_m_per_s": 5.71, "resistivity_times_mean_free_path_1e-16_ohm_m2": 107, "lowest_plasma_frequency_eV": 1.62, "highest_plasma_frequency_eV": 1.69, "resistivity_times_mean_free_path_along_best_axis_1e-16_ohm_m2": 98.2, "resistivity_times_mean_free_path_along_worst_axis_1e-16_ohm_m2": 112}, "ground_state": {"method": "r²SCAN", "program": "dft", "energy_above_hull_meV_per_atom": 6, "magnetic_order": "none"}, "notes_on_the_results": {"notes": ["The plasma frequency is 1.62 eV in the ab plane and 1.69 along c, with a root mean square of 1.64. On their own k-mesh, these sums have 0.074 states per eV and atom at the Fermi level.", "The resistivity times λ is 112 × 10⁻¹⁶ Ω m² in the ab plane and 98.2 along c, with a harmonic mean of 107."]}, "run_times": {"this_property": ["r²SCAN single point with band energies, 2 runs (6 atoms, 400 k-points): 6 s (bands at 60 k-points) and 8 s (bands at 157 k-points) on 4 vCPUs (AMD EPYC).", "r²SCAN single point with band energies, 5 runs (6 atoms, 400 k-points): from 6 s (bands at 320 k-points) to 10 s (bands at 918 k-points) on 16 vCPUs (AMD EPYC), summing to 41 s.", "BoltzTraP2, band interpolation and Boltzmann transport, 4 runs (6 atoms, 5 bands): from 4 s (60 irreducible k-points) to 12 s (918 irreducible k-points) on 4 vCPUs, summing to 27 s.", "Together these used 14 vCPU-minutes."]}}